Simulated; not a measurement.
{"formula": "C2H6ClCuSe", "space_group": "P2_1/c", "property": "relaxed structure and formation energy", "method": {"name": "r²SCAN+rVV10", "program": "dft", "known_error": "On molecular and organic crystals with hydrogen in our tests, none with a Hubbard U, it put 14 formation energies 0.1 eV per atom below their measured enthalpies, and made volumes 5% too small, on average. Its competing phases and elements may have used any of our builds. Put on one zero, their energies agreed within 0.13 meV per atom in nine of ten, but about one magnetic run in fifty ended in another state."}, "notes": ["The hull is built from a list of measured and predicted phases of these elements, in the same method. Most of those were relaxed by a learned potential and then loosely by DFT, which in a few left the potential's cell as it was.", "In our tests the cohesive energies of 22 transition metals missed by 0.4 eV per atom on average, and a compound carries its elements' errors in proportion.", "The formation energy leaves out zero-point energy, which matters with so much hydrogen.", "An organic compound can lie far above the hull and still keep, since its bonds change only over high barriers.", "The groups are judged by their atoms' distances, and leave out bonds to metals.", "A label such as C1 counts that element's sites, in the structure's order.", "Our list of phases has no other structure of this formula, so none was compared.", "r²SCAN binds monovalent Cu in halides too weakly against divalent Cu and the metal, by 0.3 to 0.5 eV for each Cu atom in our tests against measurement. So it makes the real CuCl, CuBr and CuI unstable, and halides with less Cu too stable.", "r²SCAN+rVV10 puts Cu's and Ag's filled d levels too high, so such a compound's gap is typically 0.6 to 1.1 eV too narrow, and can close."], "structure": {"cell": {"a": 7.011, "b": 6.712, "c": 10.865, "beta": 93.98}, "sites": [["Cu", "4e", -0.0041, 0.053, 0.1214], ["C", "4e", 0.2291, 0.1191, 0.3947], ["C", "4e", 0.382, 0.125, 0.7065], ["H", "4e", 0.109, 0.0967, 0.4514], ["H", "4e", 0.2769, 0.5221, 0.859], ["H", "4e", 0.3553, 0.5038, 0.1469], ["H", "4e", 0.3436, 0.1999, 0.4458], ["H", "4e", 0.4457, 0.2467, 0.6572], ["H", "4e", 0.4695, 0.0847, 0.7895], ["Se", "4e", 0.1338, 0.2096, 0.7589], ["Cl", "4e", 0.2381, 0.6314, 0.5299]], "relaxed_in": "r²SCAN+rVV10", "before_relaxation": {"source": "a calculated one from the Materials Project", "space_group": "P2_1/c", "cell": {"a": 7.291, "b": 6.885, "c": 11.402, "beta": 97.67}, "sites": [["Cu", "4e", 0.0001, 0.0476, 0.1227], ["C", "4e", 0.2428, 0.1204, 0.3962], ["C", "4e", 0.3647, 0.1165, 0.7172], ["H", "4e", 0.1315, 0.0829, 0.4478], ["H", "4e", 0.2991, 0.5109, 0.8606], ["H", "4e", 0.3292, 0.5083, 0.1589], ["H", "4e", 0.3496, 0.2061, 0.4493], ["H", "4e", 0.4291, 0.2322, 0.6709], ["H", "4e", 0.4536, 0.0725, 0.7977], ["Se", "4e", 0.1315, 0.2146, 0.7649], ["Cl", "4e", 0.2245, 0.6317, 0.5332]]}}, "values": {"formation_energy_eV_per_atom": -0.24, "energy_above_hull_meV_per_atom": 66, "cohesive_energy_eV_per_atom": 3.66, "band_gap_eV": 2.86, "gap_is_direct": false, "least_direct_gap_eV": 2.9, "density_g_per_cm3": 2.71, "volume_Å3_per_atom": 11.59, "magnetic_order": "none", "covalent_groups_of_non_metals_per_formula_unit": {"C2H6Se": 1}, "dimensions_of_bonding": 2, "is_polar": false, "nearest_neighbours_Å": {"C–H": 1.09, "C–Se": 1.95, "Cu–Cl": 2.3}, "neighbours": {"Cu": "2 Cl at 2.30 and 2.37 Å, 2 Se at 2.35 and 2.41 Å and 1 Cu at 2.74 Å [CuCl₂Se₂ tetrahedron, angles 99 to 123°]", "C1 and C2": "3 H at 1.09 Å and 1 Se at 1.95 Å", "H1, H2, H3, H4, H5 and H6": "1 C at 1.09 Å", "Se": "2 C at 1.95 Å (97° apart) and 2 Cu at 2.35 and 2.41 Å", "Cl": "2 Cu at 2.30 and 2.37 Å (72° apart)"}, "lowest_mixture_of_other_formulas": [{"formula": "CH4", "space_group": "I-43m", "share_of_atoms": 0.682, "formation_energy_eV_per_atom": -0.258, "structure_is_from": "the Materials Project"}, {"formula": "CuSe2Cl", "space_group": "P2_1/c", "share_of_atoms": 0.121, "formation_energy_eV_per_atom": -0.38, "structure_is_from": "the Materials Project"}, {"formula": "CuCl2", "space_group": "C2/m", "share_of_atoms": 0.091, "formation_energy_eV_per_atom": -0.804, "structure_is_from": "the Materials Project"}, {"formula": "CuSe", "space_group": "P-3m1", "share_of_atoms": 0.061, "formation_energy_eV_per_atom": -0.189, "structure_is_from": "our own calculations"}, {"formula": "C", "share_of_atoms": 0.045}], "energy_above_that_mixture_meV_per_atom": 66}, "notes_on_the_results": {"notes": ["DFT reaches this structure both by itself and after a learned potential has taken the relaxation's first steps. No distortion of lower symmetry was looked for, except any that an order of spins or orbitals brings, so the crystal may be unstable against one.", "Through its 2 Se and 2 Cl, Cu shares an edge with 1 Cu, and corners with 2 Cu (Cu–Se–Cu 133°). That count leaves out C.", "The strongest bonds, judged by their lengths, form layers, and the shortest contact between those is H–H at 2.41 Å. Between atoms other than H it is C–C at 3.43 Å.", "The formation energy is relative to fcc Cu, graphite, H₂ molecules, trigonal Se and Cl₂ molecules.", "The relaxed crystal is itself among the listed phases, one from the Materials Project, and the Materials Project or the COD lists a sample in its space group.", "No moments survive from a start with parallel spins.", "The band gap is indirect, from a point near k = (0.5, 0.24, 0) to Γ. The least direct gap lies at Γ. Here k is in the reciprocal axes of the conventional cell."]}, "run_times": {"relaxation_and_ground_state": ["The learned potential PET-MAD, first guess at the structure, which DFT may not use (44 atoms): 28 s on 4 vCPUs (Intel Xeon).", "r²SCAN+rVV10 single point, 2 runs (44 atoms, 18 k-points, spin-polarised): 11 s each on 16 vCPUs (AMD EPYC).", "r²SCAN+rVV10 relaxation, 5 runs (44 atoms): from 13 s (24 k-points, 2 steps) to 47 s (90 k-points, 2 steps) on 16 vCPUs (AMD EPYC), summing to 2.2 min.", "r²SCAN+rVV10 single point with band energies, 2 runs (44 atoms, 24 k-points): 12 s (bands at 22 k-points) and 22 s (bands at 69 k-points) on 16 vCPUs (AMD EPYC).", "Together these used 53 vCPU-minutes."]}}